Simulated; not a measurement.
{"material": "amorphous Ti₀.₆Zr₀.₄O₁.₂₂N₀.₅₂ on 4H-SiC", "family": "amorphous insulators on GaN and silicon carbide", "design": {"channel": "4H-SiC", "host": "Ti", "guest": "Zr", "share": 0.4, "nitrogen": 0.3}, "what": "one periodic stack of amorphous Ti₀.₆Zr₀.₄O₁.₂₂N₀.₅₂ and 4H-SiC(0001), with two interfaces", "formula": "Ti22Zr15C120H24N22O53Si120", "method": "Quenched from the melt with the learned potential PET-MAD, and partly relaxed in r²SCAN with the channel's inner planes held. The barriers use this stack's line-up, HSE06 edges for the channel, and dielectric-dependent PBE0 edges for the vibrating glass. The channel is two mirrored halves, whose backs are capped with hydrogen and face each other across a gap.", "check_against_measurements": {"summary": "Barriers for holes were compared with 18 photoemission values from three groups, mostly of simple oxides on GaN. A change of insulator within one group's values was 0.63 eV off, against 1.03 eV for predicting no change, but among the metal oxides alone it was hardly better than predicting no change. Barriers for electrons failed the same check (1.6 eV off, no better than no change), and oxynitrides, the interface's own dipole and the other properties are unchecked.", "properties": {"barrier for holes": {"bar": "missed, with an error in a change of 0.63 eV, where 0.5 was allowed and predicting no change gives 1.03", "least_change_taken_as_resolved": "0.65 eV"}}, "failed": {"barrier for electrons": "an error in a change of 1.63 eV, against a bar of 0.50 and 1.60 for predicting no change"}}, "known_limit": "Against 12 measured cases on GaN and SiC, ten of this method's conduction edges were within about 0.8 eV, as often high as low. MgO's was about 3 eV too low, and that of an oxide of Al and Ti 1.5 eV too high. So a change in the barrier for electrons between insulators was no better than predicting none.", "caveats": ["By our own rule, a cell is partly crystallised if its cations' strongest Bragg peak is over half a perfect crystal's. Glassy ones have 0.15 to 0.4 of it, and some lie between.", "The hybrid's gaps of these glasses can miss those of real films by about 2 eV either way. Silica's is 9.9 eV against a measured 8.9 (Afanas'ev and Stesmans, 2000), and MgO's barriers on GaN are 2.3 eV for holes and 0.1 for electrons, against a measured 1.2 and 2.8 (Supardan and colleagues, 2019)."], "quench_ps": 13.8, "partly_crystallised": false, "strongest_bragg_peak_of_the_cations": 0.45, "barriers_ev": {"electrons": -0.796, "holes": 0.91}, "r2scan_gap_at_one_k_point_ev": 1.377, "largest_force_left_ev_angstrom": 0.088, "structure_from_learned_potential": {"lattice_angstrom": [[9.228, 5.328, 0.0], [-9.228, 5.328, 0.0], [0.0, 0.0, 43.523]], "sites_fractional": [["Si", 0.9962, 0.4953, 0.6283], ["Si", 0.1686, 0.8325, 0.6306], ["Si", 0.9929, 0.9941, 0.6298], ["Si", 0.1636, 0.3253, 0.6285], ["Si", 0.3266, 0.6568, 0.6284], ["Si", 0.3264, 0.1599, 0.6299], ["Si", 0.4966, 0.4965, 0.6308], ["Si", 0.6636, 0.8277, 0.6304], ["Si", 0.496, 0.9944, 0.6292], ["Si", 0.6633, 0.3294, 0.6285], ["Si", 0.831, 0.6583, 0.6301], ["Si", 0.8261, 0.1591, 0.6299], ["C", 0.1635, 0.6637, 0.6151], ["C", 0.3327, 0.9979, 0.615], ["C", 0.1615, 0.1595, 0.6144], ["C", 0.3301, 0.4932, 0.6146], ["C", 0.496, 0.8277, 0.6154], ["C", 0.4947, 0.3292, 0.616], ["C", 0.6644, 0.6621, 0.6158], ["C", 0.8277, 0.9947, 0.6149], ["C", 0.6622, 0.1612, 0.6149], ["C", 0.8303, 0.4944, 0.6139], ["C", 0.9986, 0.829, 0.6164], ["C", 0.9959, 0.3268, 0.6158], ["Si", 0.166, 0.6666, 0.5718], ["Si", 0.3333, 0.9998, 0.5718], ["Si", 0.1659, 0.1654, 0.5716], ["Si", 0.3332, 0.4989, 0.5716], ["Si", 0.4996, 0.8326, 0.572], ["Si", 0.4988, 0.3328, 0.5723], ["Si", 0.6662, 0.666, 0.5723], ["Si", 0.8323, 0.999, 0.5719], ["Si", 0.6658, 0.1654, 0.5717], ["Si", 0.8328, 0.4994, 0.5714], ["Si", 0.9999, 0.8326, 0.5725], ["Si", 0.999, 0.3318, 0.572], ["C", 0.1667, 0.5, 0.5575], ["C", 0.3333, 0.8333, 0.5575], ["C", 0.1667, 1.0, 0.5575], ["C", 0.3333, 0.3333, 0.5575], ["C", 0.5, 0.6667, 0.5575], ["C", 0.5, 0.1667, 0.5575], ["C", 0.6667, 0.5, 0.5575], ["C", 0.8333, 0.8333, 0.5575], ["C", 0.6667, 1.0, 0.5575], ["C", 0.8333, 0.3333, 0.5575], ["C", 0.0, 0.6667, 0.5575], ["C", 0.0, 0.1667, 0.5575], ["Si", 0.1667, 0.5, 0.5139], ["Si", 0.3333, 0.8333, 0.5139], ["Si", 0.1667, 1.0, 0.5139], ["Si", 0.3333, 0.3333, 0.5139], ["Si", 0.5, 0.6667, 0.5139], ["Si", 0.5, 0.1667, 0.5139], ["Si", 0.6667, 0.5, 0.5139], ["Si", 0.8333, 0.8333, 0.5139], ["Si", 0.6667, 1.0, 0.5139], ["Si", 0.8333, 0.3333, 0.5139], ["Si", 0.0, 0.6667, 0.5139], ["Si", 0.0, 0.1667, 0.5139], ["C", 0.1667, 0.6667, 0.4995], ["C", 0.3333, 0.0, 0.4995], ["C", 0.1667, 0.1667, 0.4995], ["C", 0.3333, 0.5, 0.4995], ["C", 0.5, 0.8333, 0.4995], ["C", 0.5, 0.3333, 0.4995], ["C", 0.6667, 0.6667, 0.4995], ["C", 0.8333, 0.0, 0.4995], ["C", 0.6667, 0.1667, 0.4995], ["C", 0.8333, 0.5, 0.4995], ["C", 0.0, 0.8333, 0.4995], ["C", 0.0, 0.3333, 0.4995], ["Si", 0.1667, 0.6667, 0.4561], ["Si", 0.3333, 0.0, 0.4561], ["Si", 0.1667, 0.1667, 0.4561], ["Si", 0.3333, 0.5, 0.4561], ["Si", 0.5, 0.8333, 0.4561], ["Si", 0.5, 0.3333, 0.4561], ["Si", 0.6667, 0.6667, 0.4561], ["Si", 0.8333, 0.0, 0.4561], ["Si", 0.6667, 0.1667, 0.4561], ["Si", 0.8333, 0.5, 0.4561], ["Si", 0.0, 0.8333, 0.4561], ["Si", 0.0, 0.3333, 0.4561], ["C", 1.0, 0.5, 0.4418], ["C", 0.1667, 0.8333, 0.4418], ["C", 0.0, 0.0, 0.4418], ["C", 0.1667, 0.3333, 0.4418], ["C", 0.3333, 0.6667, 0.4418], ["C", 0.3333, 0.1667, 0.4418], ["C", 0.5, 0.5, 0.4418], ["C", 0.6667, 0.8333, 0.4418], ["C", 0.5, 1.0, 0.4418], ["C", 0.6667, 0.3333, 0.4418], ["C", 0.8333, 0.6667, 0.4418], ["C", 0.8333, 0.1667, 0.4418], ["Si", 1.0, 0.5, 0.3982], ["Si", 0.1667, 0.8333, 0.3982], ["Si", 0.0, 0.0, 0.3982], ["Si", 0.1667, 0.3333, 0.3982], ["Si", 0.3333, 0.6667, 0.3982], ["Si", 0.3333, 0.1667, 0.3982], ["Si", 0.5, 0.5, 0.3982], ["Si", 0.6667, 0.8333, 0.3982], ["Si", 0.5, 1.0, 0.3982], ["Si", 0.6667, 0.3333, 0.3982], ["Si", 0.8333, 0.6667, 0.3982], ["Si", 0.8333, 0.1667, 0.3982], ["C", 0.1667, 0.6667, 0.3838], ["C", 0.3333, 0.0, 0.3838], ["C", 0.1667, 0.1667, 0.3838], ["C", 0.3333, 0.5, 0.3838], ["C", 0.5, 0.8333, 0.3838], ["C", 0.5, 0.3333, 0.3838], ["C", 0.6667, 0.6667, 0.3838], ["C", 0.8333, 0.0, 0.3838], ["C", 0.6667, 0.1667, 0.3838], ["C", 0.8333, 0.5, 0.3838], ["C", 0.0, 0.8333, 0.3838], ["C", 0.0, 0.3333, 0.3838], ["H", 0.1667, 0.6667, 0.3592], ["H", 0.3333, 0.0, 0.3592], ["H", 0.1667, 0.1667, 0.3592], ["H", 0.3333, 0.5, 0.3592], ["H", 0.5, 0.8333, 0.3592], ["H", 0.5, 0.3333, 0.3592], ["H", 0.6667, 0.6667, 0.3592], ["H", 0.8333, 0.0, 0.3592], ["H", 0.6667, 0.1667, 0.3592], ["H", 0.8333, 0.5, 0.3592], ["H", 0.0, 0.8333, 0.3592], ["H", 0.0, 0.3333, 0.3592], ["Si", 1.0, 0.5058, 0.9999], ["Si", 0.1668, 0.8404, 0.9986], ["Si", 0.0033, 0.0113, 0.9974], ["Si", 0.1689, 0.3403, 0.0004], ["Si", 0.3332, 0.6778, 0.0006], ["Si", 0.3362, 0.1745, 0.0], ["Si", 0.5035, 0.5101, 0.0003], ["Si", 0.6675, 0.8426, 0.999], ["Si", 0.4999, 0.0075, 0.9982], ["Si", 0.6657, 0.3423, 0.9982], ["Si", 0.8379, 0.6765, 0.0002], ["Si", 0.8341, 0.1723, 0.9989], ["C", 0.1651, 0.6729, 0.0144], ["C", 0.3345, 0.0056, 0.0137], ["C", 0.1687, 0.1732, 0.0139], ["C", 0.3345, 0.5086, 0.0143], ["C", 0.5018, 0.8422, 0.014], ["C", 0.5015, 0.3412, 0.0145], ["C", 0.6695, 0.6763, 0.0142], ["C", 0.8353, 0.0068, 0.0134], ["C", 0.6675, 0.1741, 0.0126], ["C", 0.8329, 0.505, 0.0138], ["C", 0.0035, 0.8441, 0.014], ["C", 0.9998, 0.3376, 0.0138], ["Si", 0.1662, 0.6679, 0.0577], ["Si", 0.3335, 0.0006, 0.0574], ["Si", 0.1667, 0.1672, 0.0575], ["Si", 0.3335, 0.5013, 0.0578], ["Si", 0.5005, 0.8351, 0.0576], ["Si", 0.5005, 0.3346, 0.0577], ["Si", 0.6672, 0.6687, 0.0576], ["Si", 0.8339, 0.0009, 0.0573], ["Si", 0.6667, 0.168, 0.057], ["Si", 0.8329, 0.5004, 0.0575], ["Si", 0.001, 0.8358, 0.0574], ["Si", 0.9996, 0.3336, 0.0576], ["C", 0.1667, 0.5, 0.0722], ["C", 0.3333, 0.8333, 0.0722], ["C", 0.1667, 1.0, 0.0722], ["C", 0.3333, 0.3333, 0.0722], ["C", 0.5, 0.6667, 0.0722], ["C", 0.5, 0.1667, 0.0722], ["C", 0.6667, 0.5, 0.0722], ["C", 0.8333, 0.8333, 0.0722], ["C", 0.6667, 1.0, 0.0722], ["C", 0.8333, 0.3333, 0.0722], ["C", 0.0, 0.6667, 0.0722], ["C", 0.0, 0.1667, 0.0722], ["Si", 0.1667, 0.5, 0.1157], ["Si", 0.3333, 0.8333, 0.1157], ["Si", 0.1667, 1.0, 0.1157], ["Si", 0.3333, 0.3333, 0.1157], ["Si", 0.5, 0.6667, 0.1157], ["Si", 0.5, 0.1667, 0.1157], ["Si", 0.6667, 0.5, 0.1157], ["Si", 0.8333, 0.8333, 0.1157], ["Si", 0.6667, 1.0, 0.1157], ["Si", 0.8333, 0.3333, 0.1157], ["Si", 0.0, 0.6667, 0.1157], ["Si", 0.0, 0.1667, 0.1157], ["C", 0.1667, 0.6667, 0.1302], ["C", 0.3333, 0.0, 0.1302], ["C", 0.1667, 0.1667, 0.1302], ["C", 0.3333, 0.5, 0.1302], ["C", 0.5, 0.8333, 0.1302], ["C", 0.5, 0.3333, 0.1302], ["C", 0.6667, 0.6667, 0.1302], ["C", 0.8333, 0.0, 0.1302], ["C", 0.6667, 0.1667, 0.1302], ["C", 0.8333, 0.5, 0.1302], ["C", 0.0, 0.8333, 0.1302], ["C", 0.0, 0.3333, 0.1302], ["Si", 0.1667, 0.6667, 0.1736], ["Si", 0.3333, 0.0, 0.1736], ["Si", 0.1667, 0.1667, 0.1736], ["Si", 0.3333, 0.5, 0.1736], ["Si", 0.5, 0.8333, 0.1736], ["Si", 0.5, 0.3333, 0.1736], ["Si", 0.6667, 0.6667, 0.1736], ["Si", 0.8333, 0.0, 0.1736], ["Si", 0.6667, 0.1667, 0.1736], ["Si", 0.8333, 0.5, 0.1736], ["Si", 0.0, 0.8333, 0.1736], ["Si", 0.0, 0.3333, 0.1736], ["C", 1.0, 0.5, 0.1879], ["C", 0.1667, 0.8333, 0.1879], ["C", 0.0, 0.0, 0.1879], ["C", 0.1667, 0.3333, 0.1879], ["C", 0.3333, 0.6667, 0.1879], ["C", 0.3333, 0.1667, 0.1879], ["C", 0.5, 0.5, 0.1879], ["C", 0.6667, 0.8333, 0.1879], ["C", 0.5, 1.0, 0.1879], ["C", 0.6667, 0.3333, 0.1879], ["C", 0.8333, 0.6667, 0.1879], ["C", 0.8333, 0.1667, 0.1879], ["Si", 1.0, 0.5, 0.2314], ["Si", 0.1667, 0.8333, 0.2314], ["Si", 0.0, 0.0, 0.2314], ["Si", 0.1667, 0.3333, 0.2314], ["Si", 0.3333, 0.6667, 0.2314], ["Si", 0.3333, 0.1667, 0.2314], ["Si", 0.5, 0.5, 0.2314], ["Si", 0.6667, 0.8333, 0.2314], ["Si", 0.5, 1.0, 0.2314], ["Si", 0.6667, 0.3333, 0.2314], ["Si", 0.8333, 0.6667, 0.2314], ["Si", 0.8333, 0.1667, 0.2314], ["C", 0.1667, 0.6667, 0.2459], ["C", 0.3333, 0.0, 0.2459], ["C", 0.1667, 0.1667, 0.2459], ["C", 0.3333, 0.5, 0.2459], ["C", 0.5, 0.8333, 0.2459], ["C", 0.5, 0.3333, 0.2459], ["C", 0.6667, 0.6667, 0.2459], ["C", 0.8333, 0.0, 0.2459], ["C", 0.6667, 0.1667, 0.2459], ["C", 0.8333, 0.5, 0.2459], ["C", 0.0, 0.8333, 0.2459], ["C", 0.0, 0.3333, 0.2459], ["H", 0.1667, 0.6667, 0.2705], ["H", 0.3333, 0.0, 0.2705], ["H", 0.1667, 0.1667, 0.2705], ["H", 0.3333, 0.5, 0.2705], ["H", 0.5, 0.8333, 0.2705], ["H", 0.5, 0.3333, 0.2705], ["H", 0.6667, 0.6667, 0.2705], ["H", 0.8333, 0.0, 0.2705], ["H", 0.6667, 0.1667, 0.2705], ["H", 0.8333, 0.5, 0.2705], ["H", 0.0, 0.8333, 0.2705], ["H", 0.0, 0.3333, 0.2705], ["O", 0.8035, 0.1439, 0.6677], ["N", 0.3483, 0.1146, 0.789], ["O", 0.4803, 0.6457, 0.7206], ["O", 0.9926, 0.496, 0.6657], ["O", 0.1636, 0.6718, 0.908], ["N", 0.5288, 0.3902, 0.8989], ["Zr", 0.2957, 0.4632, 0.6993], ["Ti", 0.3005, 0.8145, 0.9355], ["N", 0.1555, 0.9913, 0.7232], ["O", 0.8675, 0.3759, 0.854], ["O", 0.193, 0.8002, 0.7687], ["N", 0.0095, 0.0295, 0.957], ["Ti", 0.3727, 0.3968, 0.8828], ["O", 0.2773, 0.2898, 0.7226], ["N", 0.3327, 0.6864, 0.9608], ["N", 0.0549, 0.9333, 0.7867], ["O", 0.3857, 0.5659, 0.9045], ["Ti", 0.4323, 0.7136, 0.8717], ["O", 0.4637, 0.8628, 0.9014], ["Zr", 0.4902, 0.321, 0.8154], ["O", 0.3022, 0.1419, 0.6674], ["O", 0.6362, 0.5335, 0.7893], ["O", 0.6226, 0.1664, 0.903], ["Ti", 0.0521, 0.2117, 0.9335], ["O", 0.206, 0.2435, 0.9029], ["Ti", 0.2677, 0.4804, 0.811], ["O", 0.7819, 0.7323, 0.9052], ["Zr", 0.2057, 0.1587, 0.7633], ["N", 0.6597, 0.8262, 0.6704], ["N", 0.1673, 0.8414, 0.9587], ["Ti", 0.4999, 0.5373, 0.7651], ["O", 0.7436, 0.9445, 0.7891], ["O", 0.0024, 0.1536, 0.7159], ["O", 0.8908, 0.6044, 0.7782], ["N", 0.3354, 0.0467, 0.9061], ["O", 0.3915, 0.8274, 0.8401], ["O", 0.5132, 0.7014, 0.7819], ["O", 0.8373, 0.7993, 0.8284], ["O", 0.1029, 0.3546, 0.8259], ["Zr", 0.4614, 0.0193, 0.8715], ["Zr", 0.6972, 0.3579, 0.8773], ["Ti", 0.736, 0.4667, 0.7541], ["O", 0.1419, 0.4683, 0.7273], ["O", 0.6489, 0.3456, 0.9598], ["Zr", 0.9294, 0.2672, 0.7448], ["O", 0.1739, 0.3183, 0.6662], ["Ti", 0.5821, 0.8942, 0.8201], ["O", 0.8315, 0.1628, 0.96], ["O", 0.7669, 0.847, 0.726], ["O", 0.8377, 0.501, 0.9094], ["N", 0.5068, 0.525, 0.9609], ["Ti", 0.4683, 0.7957, 0.686], ["Zr", 0.8159, 0.886, 0.8748], ["N", 0.3859, 0.8228, 0.7238], ["Zr", 0.6779, 0.547, 0.9331], ["Ti", 0.0052, 0.5009, 0.9214], ["O", 0.8696, 0.2927, 0.7852], ["Ti", 0.1468, 0.1252, 0.693], ["O", 0.6893, 0.4855, 0.8409], ["O", 0.8361, 0.6448, 0.7258], ["O", 0.3523, 0.1789, 0.9625], ["N", 0.5023, 0.0161, 0.9572], ["N", 0.7319, 0.0784, 0.7274], ["Ti", 0.8379, 0.6334, 0.8191], ["O", 0.583, 0.4776, 0.7323], ["Ti", 0.832, 0.007, 0.696], ["O", 0.6685, 0.064, 0.838], ["Zr", 0.8873, 0.2433, 0.8284], ["N", 0.3235, 0.6408, 0.6676], ["Zr", 0.6769, 0.6526, 0.6982], ["O", 0.0252, 0.7033, 0.8304], ["N", 0.8252, 0.6367, 0.6688], ["O", 0.6627, 0.3202, 0.6654], ["O", 0.0211, 0.1571, 0.7769], ["O", 0.7903, 0.0167, 0.9041], ["Ti", 0.346, 0.5275, 0.9462], ["N", 0.982, 0.0037, 0.6687], ["O", 0.2291, 0.5856, 0.7828], ["O", 0.0069, 0.3387, 0.9109], ["O", 0.9972, 0.5008, 0.9625], ["N", 0.462, 0.1116, 0.7232], ["Zr", 0.6549, 0.1888, 0.6993], ["N", 0.3459, 0.3802, 0.7856], ["Ti", 0.2968, 0.9448, 0.7044], ["Zr", 0.0169, 0.7999, 0.7483], ["O", 0.543, 0.2074, 0.8457], ["O", 0.9309, 0.0686, 0.8409], ["O", 0.6228, 0.2958, 0.7787], ["O", 0.6654, 0.8679, 0.9609], ["O", 0.3292, 0.2652, 0.8502], ["Ti", 0.2209, 0.0865, 0.8811], ["N", 0.8436, 0.6833, 0.9615], ["O", 0.0894, 0.6892, 0.7184], ["O", 0.4934, 0.5028, 0.6688], ["O", 0.1951, 0.8487, 0.6676], ["N", 0.6087, 0.7957, 0.8547], ["Ti", 0.9172, 0.5571, 0.6957], ["O", 0.4932, 0.9837, 0.6682], ["N", 0.1748, 0.3477, 0.9605], ["O", 0.3719, 0.5361, 0.8477], ["N", 0.8144, 0.3817, 0.7236], ["Ti", 0.6798, 0.014, 0.937], ["Zr", 0.9943, 0.8518, 0.9362], ["Ti", 0.4921, 0.1087, 0.7663], ["O", 0.5113, 0.9558, 0.7818], ["Ti", 0.2228, 0.6649, 0.7457], ["O", 0.2685, 0.993, 0.8499], ["Zr", 0.6015, 0.8721, 0.7502], ["Ti", 0.9206, 0.9838, 0.8039], ["O", 0.0337, 0.9477, 0.8898], ["Zr", 0.191, 0.8776, 0.8116], ["Ti", 0.4827, 0.1689, 0.937]]}, "structure_after_r2scan": {"lattice_angstrom": [[9.228, 5.328, 0.0], [-9.228, 5.328, 0.0], [0.0, 0.0, 43.523]], "sites_fractional": [["Si", 0.9975, 0.4942, 0.6284], ["Si", 0.1687, 0.8302, 0.6306], ["Si", 0.9927, 0.9929, 0.6298], ["Si", 0.165, 0.3248, 0.6289], ["Si", 0.3263, 0.6552, 0.6294], ["Si", 0.3281, 0.1587, 0.6297], ["Si", 0.4981, 0.4959, 0.6311], ["Si", 0.6639, 0.8275, 0.6312], ["Si", 0.4975, 0.9976, 0.6284], ["Si", 0.6658, 0.3301, 0.629], ["Si", 0.8329, 0.6579, 0.6307], ["Si", 0.8272, 0.1589, 0.6299], ["C", 0.1642, 0.6623, 0.6152], ["C", 0.3322, 0.9969, 0.6148], ["C", 0.163, 0.1591, 0.615], ["C", 0.3312, 0.4927, 0.6151], ["C", 0.4962, 0.828, 0.6162], ["C", 0.4962, 0.3285, 0.6166], ["C", 0.6654, 0.6619, 0.6164], ["C", 0.8278, 0.9941, 0.6152], ["C", 0.6643, 0.1627, 0.6148], ["C", 0.8317, 0.4943, 0.6142], ["C", 0.9993, 0.8284, 0.6166], ["C", 0.9975, 0.326, 0.6161], ["Si", 0.1662, 0.6663, 0.5719], ["Si", 0.333, 0.9996, 0.5716], ["Si", 0.1661, 0.1652, 0.5717], ["Si", 0.3332, 0.4987, 0.5718], ["Si", 0.4995, 0.8324, 0.5721], ["Si", 0.499, 0.3326, 0.5723], ["Si", 0.6666, 0.666, 0.5725], ["Si", 0.832, 0.9987, 0.5719], ["Si", 0.6664, 0.166, 0.5716], ["Si", 0.833, 0.4994, 0.5715], ["Si", 0.9999, 0.8324, 0.5725], ["Si", 0.9993, 0.3317, 0.572], ["C", 0.1667, 0.5, 0.5575], ["C", 0.3333, 0.8333, 0.5575], ["C", 0.1667, 1.0, 0.5575], ["C", 0.3333, 0.3333, 0.5575], ["C", 0.5, 0.6667, 0.5575], ["C", 0.5, 0.1667, 0.5575], ["C", 0.6667, 0.5, 0.5575], ["C", 0.8333, 0.8333, 0.5575], ["C", 0.6667, 1.0, 0.5575], ["C", 0.8333, 0.3333, 0.5575], ["C", 0.0, 0.6667, 0.5575], ["C", 0.0, 0.1667, 0.5575], ["Si", 0.1667, 0.5, 0.5139], ["Si", 0.3333, 0.8333, 0.5139], ["Si", 0.1667, 1.0, 0.5139], ["Si", 0.3333, 0.3333, 0.5139], ["Si", 0.5, 0.6667, 0.5139], ["Si", 0.5, 0.1667, 0.5139], ["Si", 0.6667, 0.5, 0.5139], ["Si", 0.8333, 0.8333, 0.5139], ["Si", 0.6667, 1.0, 0.5139], ["Si", 0.8333, 0.3333, 0.5139], ["Si", 0.0, 0.6667, 0.5139], ["Si", 0.0, 0.1667, 0.5139], ["C", 0.1667, 0.6667, 0.4995], ["C", 0.3333, 0.0, 0.4995], ["C", 0.1667, 0.1667, 0.4995], ["C", 0.3333, 0.5, 0.4995], ["C", 0.5, 0.8333, 0.4995], ["C", 0.5, 0.3333, 0.4995], ["C", 0.6667, 0.6667, 0.4995], ["C", 0.8333, 0.0, 0.4995], ["C", 0.6667, 0.1667, 0.4995], ["C", 0.8333, 0.5, 0.4995], ["C", 0.0, 0.8333, 0.4995], ["C", 0.0, 0.3333, 0.4995], ["Si", 0.1667, 0.6667, 0.4561], ["Si", 0.3333, 0.0, 0.4561], ["Si", 0.1667, 0.1667, 0.4561], ["Si", 0.3333, 0.5, 0.4561], ["Si", 0.5, 0.8333, 0.4561], ["Si", 0.5, 0.3333, 0.4561], ["Si", 0.6667, 0.6667, 0.4561], ["Si", 0.8333, 0.0, 0.4561], ["Si", 0.6667, 0.1667, 0.4561], ["Si", 0.8333, 0.5, 0.4561], ["Si", 0.0, 0.8333, 0.4561], ["Si", 0.0, 0.3333, 0.4561], ["C", 1.0, 0.5, 0.4418], ["C", 0.1667, 0.8333, 0.4418], ["C", 0.0, 0.0, 0.4418], ["C", 0.1667, 0.3333, 0.4418], ["C", 0.3333, 0.6667, 0.4418], ["C", 0.3333, 0.1667, 0.4418], ["C", 0.5, 0.5, 0.4418], ["C", 0.6667, 0.8333, 0.4418], ["C", 0.5, 1.0, 0.4418], ["C", 0.6667, 0.3333, 0.4418], ["C", 0.8333, 0.6667, 0.4418], ["C", 0.8333, 0.1667, 0.4418], ["Si", 1.0, 0.5, 0.3982], ["Si", 0.1667, 0.8333, 0.3982], ["Si", 0.0, 0.0, 0.3982], ["Si", 0.1667, 0.3333, 0.3982], ["Si", 0.3333, 0.6667, 0.3982], ["Si", 0.3333, 0.1667, 0.3982], ["Si", 0.5, 0.5, 0.3982], ["Si", 0.6667, 0.8333, 0.3982], ["Si", 0.5, 1.0, 0.3982], ["Si", 0.6667, 0.3333, 0.3982], ["Si", 0.8333, 0.6667, 0.3982], ["Si", 0.8333, 0.1667, 0.3982], ["C", 0.1667, 0.6667, 0.3838], ["C", 0.3333, 0.0, 0.3838], ["C", 0.1667, 0.1667, 0.3838], ["C", 0.3333, 0.5, 0.3838], ["C", 0.5, 0.8333, 0.3838], ["C", 0.5, 0.3333, 0.3838], ["C", 0.6667, 0.6667, 0.3838], ["C", 0.8333, 0.0, 0.3838], ["C", 0.6667, 0.1667, 0.3838], ["C", 0.8333, 0.5, 0.3838], ["C", 0.0, 0.8333, 0.3838], ["C", 0.0, 0.3333, 0.3838], ["H", 0.1667, 0.6667, 0.3592], ["H", 0.3333, 0.0, 0.3592], ["H", 0.1667, 0.1667, 0.3592], ["H", 0.3333, 0.5, 0.3592], ["H", 0.5, 0.8333, 0.3592], ["H", 0.5, 0.3333, 0.3592], ["H", 0.6667, 0.6667, 0.3592], ["H", 0.8333, 0.0, 0.3592], ["H", 0.6667, 0.1667, 0.3592], ["H", 0.8333, 0.5, 0.3592], ["H", 0.0, 0.8333, 0.3592], ["H", 0.0, 0.3333, 0.3592], ["Si", 0.0011, 0.503, 0.0003], ["Si", 0.1686, 0.8377, 0.9991], ["Si", 0.0041, 0.0092, 0.9983], ["Si", 0.1705, 0.3375, 0.0007], ["Si", 0.3345, 0.6743, 0.0012], ["Si", 0.3375, 0.1716, 0.0004], ["Si", 0.5051, 0.5075, 0.0007], ["Si", 0.6682, 0.8404, 0.9995], ["Si", 0.5006, 0.0044, 0.999], ["Si", 0.6664, 0.3396, 0.9988], ["Si", 0.8384, 0.6742, 0.0005], ["Si", 0.8336, 0.1694, 0.9995], ["C", 0.1662, 0.6702, 0.0146], ["C", 0.3352, 0.0034, 0.0143], ["C", 0.1703, 0.1712, 0.0143], ["C", 0.336, 0.5061, 0.0146], ["C", 0.5023, 0.8395, 0.0145], ["C", 0.5022, 0.3389, 0.0147], ["C", 0.6704, 0.6745, 0.0144], ["C", 0.8358, 0.0048, 0.0139], ["C", 0.668, 0.1722, 0.0131], ["C", 0.8342, 0.5031, 0.014], ["C", 0.0044, 0.8417, 0.0141], ["C", 0.0009, 0.3352, 0.0138], ["Si", 0.1663, 0.6673, 0.0578], ["Si", 0.3335, 0.0001, 0.0576], ["Si", 0.1671, 0.1668, 0.0577], ["Si", 0.3337, 0.5009, 0.0579], ["Si", 0.5005, 0.8346, 0.0578], ["Si", 0.5005, 0.3343, 0.0578], ["Si", 0.6673, 0.6684, 0.0577], ["Si", 0.8338, 0.0004, 0.0574], ["Si", 0.6666, 0.1676, 0.0572], ["Si", 0.833, 0.5, 0.0575], ["Si", 0.0011, 0.8353, 0.0575], ["Si", 0.9997, 0.3331, 0.0576], ["C", 0.1667, 0.5, 0.0722], ["C", 0.3333, 0.8333, 0.0722], ["C", 0.1667, 1.0, 0.0722], ["C", 0.3333, 0.3333, 0.0722], ["C", 0.5, 0.6667, 0.0722], ["C", 0.5, 0.1667, 0.0722], ["C", 0.6667, 0.5, 0.0722], ["C", 0.8333, 0.8333, 0.0722], ["C", 0.6667, 1.0, 0.0722], ["C", 0.8333, 0.3333, 0.0722], ["C", 0.0, 0.6667, 0.0722], ["C", 0.0, 0.1667, 0.0722], ["Si", 0.1667, 0.5, 0.1157], ["Si", 0.3333, 0.8333, 0.1157], ["Si", 0.1667, 1.0, 0.1157], ["Si", 0.3333, 0.3333, 0.1157], ["Si", 0.5, 0.6667, 0.1157], ["Si", 0.5, 0.1667, 0.1157], ["Si", 0.6667, 0.5, 0.1157], ["Si", 0.8333, 0.8333, 0.1157], ["Si", 0.6667, 1.0, 0.1157], ["Si", 0.8333, 0.3333, 0.1157], ["Si", 0.0, 0.6667, 0.1157], ["Si", 0.0, 0.1667, 0.1157], ["C", 0.1667, 0.6667, 0.1302], ["C", 0.3333, 0.0, 0.1302], ["C", 0.1667, 0.1667, 0.1302], ["C", 0.3333, 0.5, 0.1302], ["C", 0.5, 0.8333, 0.1302], ["C", 0.5, 0.3333, 0.1302], ["C", 0.6667, 0.6667, 0.1302], ["C", 0.8333, 0.0, 0.1302], ["C", 0.6667, 0.1667, 0.1302], ["C", 0.8333, 0.5, 0.1302], ["C", 0.0, 0.8333, 0.1302], ["C", 0.0, 0.3333, 0.1302], ["Si", 0.1667, 0.6667, 0.1736], ["Si", 0.3333, 0.0, 0.1736], ["Si", 0.1667, 0.1667, 0.1736], ["Si", 0.3333, 0.5, 0.1736], ["Si", 0.5, 0.8333, 0.1736], ["Si", 0.5, 0.3333, 0.1736], ["Si", 0.6667, 0.6667, 0.1736], ["Si", 0.8333, 0.0, 0.1736], ["Si", 0.6667, 0.1667, 0.1736], ["Si", 0.8333, 0.5, 0.1736], ["Si", 0.0, 0.8333, 0.1736], ["Si", 0.0, 0.3333, 0.1736], ["C", 1.0, 0.5, 0.1879], ["C", 0.1667, 0.8333, 0.1879], ["C", 0.0, 0.0, 0.1879], ["C", 0.1667, 0.3333, 0.1879], ["C", 0.3333, 0.6667, 0.1879], ["C", 0.3333, 0.1667, 0.1879], ["C", 0.5, 0.5, 0.1879], ["C", 0.6667, 0.8333, 0.1879], ["C", 0.5, 1.0, 0.1879], ["C", 0.6667, 0.3333, 0.1879], ["C", 0.8333, 0.6667, 0.1879], ["C", 0.8333, 0.1667, 0.1879], ["Si", 1.0, 0.5, 0.2314], ["Si", 0.1667, 0.8333, 0.2314], ["Si", 0.0, 0.0, 0.2314], ["Si", 0.1667, 0.3333, 0.2314], ["Si", 0.3333, 0.6667, 0.2314], ["Si", 0.3333, 0.1667, 0.2314], ["Si", 0.5, 0.5, 0.2314], ["Si", 0.6667, 0.8333, 0.2314], ["Si", 0.5, 1.0, 0.2314], ["Si", 0.6667, 0.3333, 0.2314], ["Si", 0.8333, 0.6667, 0.2314], ["Si", 0.8333, 0.1667, 0.2314], ["C", 0.1667, 0.6667, 0.2459], ["C", 0.3333, 0.0, 0.2459], ["C", 0.1667, 0.1667, 0.2459], ["C", 0.3333, 0.5, 0.2459], ["C", 0.5, 0.8333, 0.2459], ["C", 0.5, 0.3333, 0.2459], ["C", 0.6667, 0.6667, 0.2459], ["C", 0.8333, 0.0, 0.2459], ["C", 0.6667, 0.1667, 0.2459], ["C", 0.8333, 0.5, 0.2459], ["C", 0.0, 0.8333, 0.2459], ["C", 0.0, 0.3333, 0.2459], ["H", 0.1667, 0.6667, 0.2705], ["H", 0.3333, 0.0, 0.2705], ["H", 0.1667, 0.1667, 0.2705], ["H", 0.3333, 0.5, 0.2705], ["H", 0.5, 0.8333, 0.2705], ["H", 0.5, 0.3333, 0.2705], ["H", 0.6667, 0.6667, 0.2705], ["H", 0.8333, 0.0, 0.2705], ["H", 0.6667, 0.1667, 0.2705], ["H", 0.8333, 0.5, 0.2705], ["H", 0.0, 0.8333, 0.2705], ["H", 0.0, 0.3333, 0.2705], ["O", 0.805, 0.143, 0.6679], ["N", 0.3591, 0.1092, 0.7895], ["O", 0.4865, 0.6198, 0.7258], ["O", 0.9958, 0.4917, 0.6659], ["O", 0.1672, 0.6635, 0.9092], ["N", 0.5418, 0.3922, 0.8978], ["Zr", 0.3063, 0.4667, 0.6998], ["Ti", 0.3035, 0.8071, 0.9362], ["N", 0.1635, 0.997, 0.7218], ["O", 0.8807, 0.3579, 0.8571], ["O", 0.2088, 0.7997, 0.7673], ["N", 0.0142, 0.0267, 0.958], ["Ti", 0.385, 0.3942, 0.8816], ["O", 0.282, 0.2908, 0.7228], ["N", 0.3358, 0.6806, 0.9614], ["N", 0.0678, 0.9272, 0.7861], ["O", 0.3942, 0.5612, 0.9043], ["Ti", 0.4401, 0.7087, 0.8715], ["O", 0.4668, 0.8556, 0.9018], ["Zr", 0.5048, 0.3146, 0.8148], ["O", 0.3085, 0.137, 0.6684], ["O", 0.6495, 0.5252, 0.7895], ["O", 0.6282, 0.1589, 0.9044], ["Ti", 0.0703, 0.208, 0.933], ["O", 0.222, 0.2429, 0.9034], ["Ti", 0.2777, 0.4741, 0.8108], ["O", 0.7923, 0.7274, 0.9051], ["Zr", 0.2171, 0.1561, 0.7631], ["N", 0.6571, 0.8266, 0.6718], ["N", 0.1717, 0.8371, 0.9593], ["Ti", 0.5108, 0.5306, 0.7653], ["O", 0.7572, 0.9447, 0.7899], ["O", 0.001, 0.1432, 0.718], ["O", 0.9075, 0.6013, 0.7779], ["N", 0.3441, 0.0452, 0.9062], ["O", 0.4016, 0.8218, 0.8402], ["O", 0.5326, 0.6971, 0.7843], ["O", 0.8496, 0.7958, 0.8288], ["O", 0.1158, 0.3537, 0.8279], ["Zr", 0.469, 0.0125, 0.8715], ["Zr", 0.7096, 0.3507, 0.8773], ["Ti", 0.7479, 0.4626, 0.7548], ["O", 0.147, 0.4586, 0.7285], ["O", 0.6506, 0.3415, 0.9604], ["Zr", 0.9393, 0.268, 0.7452], ["O", 0.1773, 0.314, 0.667], ["Ti", 0.5938, 0.8872, 0.8204], ["O", 0.826, 0.157, 0.9609], ["O", 0.7683, 0.8409, 0.7257], ["O", 0.8403, 0.4891, 0.9109], ["N", 0.5113, 0.5218, 0.9612], ["Ti", 0.4642, 0.8096, 0.6842], ["Zr", 0.8276, 0.8818, 0.8748], ["N", 0.4056, 0.8056, 0.7247], ["Zr", 0.6835, 0.5429, 0.9329], ["Ti", 0.0096, 0.4914, 0.9218], ["O", 0.8836, 0.2913, 0.7857], ["Ti", 0.1338, 0.1317, 0.6931], ["O", 0.7128, 0.4803, 0.8406], ["O", 0.8428, 0.6429, 0.7268], ["O", 0.3562, 0.173, 0.9629], ["N", 0.5023, 0.0091, 0.9581], ["N", 0.7353, 0.0733, 0.7276], ["Ti", 0.8536, 0.6312, 0.8184], ["O", 0.5947, 0.4638, 0.7331], ["Ti", 0.8225, 0.9977, 0.696], ["O", 0.6794, 0.057, 0.8389], ["Zr", 0.9001, 0.2339, 0.8285], ["N", 0.325, 0.6398, 0.6687], ["Zr", 0.6796, 0.6445, 0.6991], ["O", 0.0404, 0.7008, 0.8304], ["N", 0.8308, 0.6393, 0.6698], ["O", 0.6693, 0.3256, 0.6663], ["O", 0.0375, 0.156, 0.7785], ["O", 0.7951, 0.0067, 0.9046], ["Ti", 0.3521, 0.5239, 0.9456], ["N", 0.9804, 0.003, 0.669], ["O", 0.2434, 0.5836, 0.783], ["O", 0.0144, 0.3287, 0.9126], ["O", 0.0006, 0.4965, 0.9628], ["N", 0.4722, 0.1112, 0.7232], ["Zr", 0.6659, 0.1917, 0.699], ["N", 0.3584, 0.3735, 0.7866], ["Ti", 0.3084, 0.9967, 0.6968], ["Zr", 0.0322, 0.7978, 0.7468], ["O", 0.552, 0.2022, 0.8467], ["O", 0.9468, 0.0638, 0.8412], ["O", 0.6343, 0.2854, 0.7792], ["O", 0.6663, 0.8643, 0.9615], ["O", 0.3398, 0.259, 0.8499], ["Ti", 0.2313, 0.0832, 0.8805], ["N", 0.8459, 0.6816, 0.9618], ["O", 0.0897, 0.6716, 0.7192], ["O", 0.497, 0.5011, 0.6694], ["O", 0.197, 0.8451, 0.6677], ["N", 0.6172, 0.7904, 0.8555], ["Ti", 0.9217, 0.5529, 0.6957], ["O", 0.4944, 0.9963, 0.6675], ["N", 0.1837, 0.3451, 0.961], ["O", 0.3839, 0.5324, 0.8473], ["N", 0.8253, 0.3785, 0.7242], ["Ti", 0.6843, 0.0106, 0.9368], ["Zr", 0.9998, 0.8494, 0.9368], ["Ti", 0.5003, 0.1013, 0.7661], ["O", 0.519, 0.9489, 0.7823], ["Ti", 0.2328, 0.6601, 0.7452], ["O", 0.2754, 0.9826, 0.8503], ["Zr", 0.6059, 0.8593, 0.7509], ["Ti", 0.9335, 0.978, 0.8037], ["O", 0.0438, 0.9502, 0.8917], ["Zr", 0.2068, 0.8714, 0.8109], ["Ti", 0.4882, 0.1616, 0.938]]}, "definitions": "The barrier for holes is the channel's valence edge less the insulator's, and that for electrons is the insulator's conduction edge less the channel's. By our own rule, the glass's valence edge passes over one filled level for every 20 anions, which in oxides usually puts it 0.2 to 0.7 eV under the highest, and with nitrogen can put it further. Its conduction edge passes over up to as many empty levels that are spread over fewer than ten atoms.", "run_times": ["r²SCAN and HSE06 on the channel's crystal (8 atoms): 8 s on 16 vCPUs (Intel Xeon).", "melt, quench and vibrations of the glass with PET-MAD, 6 runs (104 atoms): 2,032 to 2,480 s each on 4 vCPUs (AMD EPYC).", "r²SCAN relaxation of the glass in the DFT code, 6 runs (104 atoms): 217 to 695 s each on 16 vCPUs (Intel Xeon).", "levels of the glass in the DFT code, once with HSE06 and twice with dielectric-dependent PBE0, 6 runs (104 atoms): 443 to 701 s each on 16 vCPUs (Intel Xeon).", "melt and quench of the insulator on the channel with PET-MAD, 10 runs (280 atoms): 1,261 to 2,161 s each on 16 vCPUs (AMD EPYC).", "r²SCAN relaxation of the stack in the DFT code, 10 runs (376 atoms): 255 to 685 s each on 16 vCPUs (Intel Xeon)."]}